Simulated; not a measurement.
{"formula": "CoSi4", "space_group": "P3_121", "property": "optical response and colour of a metal", "method": {"name": "r²SCAN", "program": "dft", "known_error": "In our tests on 21 metals, its reflectance near 633 nm missed the measured one by 4 percentage points in the median, but by 19 to 28 in copper, TiN and AuAl₂, and in an earlier test by 38 in VN."}, "notes": ["The spectrum is that of independent particles, without local fields or spin–orbit coupling. The free electrons' damping isn't calculated, but taken as 0.1 eV. The transitions between bands are smeared by 0.1 eV, and their lifetimes, which would smooth peaks and dips, are left out.", "A reflectance is a flat surface's at normal incidence, and the colour is that of its mirror reflection in daylight. They and ε are means over polarisations. The film is free-standing and has that mean ε, and the sunlight is AM1.5G. The sphere is far smaller than the wavelength, and a value for a range is a mean over photon energy.", "The lowest plasmon is taken as the first energy at which ε₁ rises through zero with an ε₂ under 2, or under 5 if that zero is sharp. The strongest peak of energy loss can lie far higher. Over 8 eV ε₁ often grazes zero, so the plasmon can be many eV wide, and another zero could have counted. Its energy hasn't been tested against measurement.", "The remaining notes are on the crystal's structure and ground state.", "r²SCAN puts the magnetic metals Cr, Fe and Co too low in energy beside many of their compounds, so one that has been made can seem unstable, most of all where that element is among its competing phases."], "values": {"unscreened_plasma_energy_of_free_electrons_eV": 2.3, "least_unscreened_plasma_energy_over_polarisations_eV": 2.22, "polarisation_of_plasmon_and_onset": "none, as they are those of the mean ε", "lowest_plasmon_eV": 20.52, "interband_onset_eV": null, "reflectance_percent": {"450 nm": 57, "550 nm": 55, "633 nm": 55, "650 nm": 55}, "permittivity_at_633_nm": {"ε1": 24, "ε2": 28}, "interband_ε2": {"0.5 eV": 33, "0.75 eV": 36, "1 eV": 23, "1.25 eV": 25, "1.5 eV": 20, "2 eV": 28, "3 eV": 31, "5 eV": 16}, "colour_CIELAB": {"L*": 79, "a*": 0, "b*": -2, "C*": 2}, "sunlight_absorbed_by_an_opaque_piece_percent": 45, "daylight_through_a_10_nm_film_percent": 13, "width_of_hyperbolic_range_eV": 0.0, "absorption_of_a_small_sphere_in_water_um2_per_um3": {"400 to 700 nm": 6.2, "700 to 1350 nm": 2.8}, "mean_interband_ε2_from_800_to_2500_nm": 28}, "structure": {"cell": {"a": 5.713, "c": 7.243}, "sites": [["Co", "3a", 0.3115, 0, "1/3"], ["Si", "3b", 0.0569, 0, "5/6"], ["Si", "3b", 0.6077, 0, "5/6"], ["Si", "6c", 0.232, 0.4813, 0.9454]], "relaxed_in": "r²SCAN", "starting_structure": "a guess, made by putting other elements into a known structure and scaling its cell"}, "ground_state": {"method": "r²SCAN", "program": "dft", "energy_above_hull_meV_per_atom": 167, "magnetic_order": "none"}, "notes_on_the_results": {"notes": ["The free electrons' plasma energy is 2.30 eV (2.2 across c and 2.4 along c). The mean ε₁ first rises through zero at 0.27 eV, but with an ε₂ of 42 that is too damped to count as a plasmon. The lowest zero that is sharp, or has little loss, is the plasmon at 20.52 eV.", "Up to 8 eV, the mean ε₂ of the transitions between bands has local peaks of 44 at 0.6 eV and 33 at 2.8 eV. It is already over 1 at 0.3 eV, the lowest energy that is looked at, so no onset is given. A clear window, in which it stays under 1 just above the plasmon, is looked for only where the plasmon lies under 5 eV.", "The absorption of a small sphere of it in water has no strong, clear peak between 0.5 and 5 eV, but rises to 30 μm² per μm³ by 5 eV. The sphere's plasmon needs ε₁ near −3.5 and a small ε₂.", "From 3.47 eV to 3.79 eV, ε₁ is negative for one polarisation and positive for another. But to count as hyperbolic it has to be larger in size than ε₂ in both, and no such range is 0.05 eV wide. Within that stretch it comes nearest at 3.72 eV, where ε is −1.3 + 27i across c and 1.4 + 26i along c."]}, "run_times": {"this_property": ["r²SCAN single point with independent-particle optics (15 atoms, 288 k-points, 79 empty bands): 12 min on 4 vCPUs (AMD EPYC)."]}}